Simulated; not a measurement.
{"fragment": "dmap", "formula": "C5H12NO", "covered_by": "O*, 6 in the cell, or 6.4 a nm²", "abbreviations": {"dmap": "1-dimethylamino-2-propoxide, C5H12NO"}, "face": "NiAl(110)", "about": "Part of a network of reactions for the thermal atomic layer deposition of NiAl on itself. The slab was cut from the crystal at rev-vdW-DF2's lattice (a = 2.881 Å), and is 6.2 Å thick, with its lowest 50% of atoms held and Al and Ni outermost. In rev-vdW-DF2 it had the lowest surface energy of 8 endings of 5 low-index faces that aren't polar, each in its smallest cell, at chemical potentials midway between those of the film's equilibria with its two neighbouring solids. In rev-vdW-DF2's tests of this slab with Cl, CO and an adatom, a finer k-mesh than the energies' moved an energy of adsorption by up to 0.02 eV (1.2%), a wider cell (where the site was the same) by 0.01 eV (1.1%), and more held layers by 0.04 eV (2.9%), where the percentages are of those energies' mean size.", "method": "Plane-wave PAW DFT in our DFT code. rev-vdW-DF2 made the structures and vibrations, from starts that learned potentials proposed, and r²SCAN+rVV10, optB88-vdW and RPBE are single points on those structures. optB88-vdW is close kin to rev-vdW-DF2, so their agreement shows little. RPBE has no dispersion, so it binds large fragments too weakly, to the slab and to each other. A star marks what is adsorbed. Energies are electronic, with no zero-point energy unless they say so. PET-MAD ran with D3 dispersion. The slab is Al32Ni32, with its lowest 32 atoms held, in a cell of 0.94 nm² by 25 Å, with a dipole correction. Its k-mesh is 2×2 shifted for structures and 3×3 for energies, which are extrapolated from a Gaussian smearing of 0.2 eV. Each energy had a search for lower electronic states. rev-vdW-DF2's also tested for a magnet, and the other methods have spin only where it found one. In a bond or a structure the slab's atoms are marked (s) and the layer's (l), and z is from the slab's highest atom under the layer alone. Atoms count as bonded within 1.22 times the sum of their covalent radii plus 0.1 Å, and hollows of different stacking aren't told apart. Wavenumbers are with the slab held still, so by the reduced mass the stretch of a bond to one of its atoms is too low, by up to about half where that atom is much the lighter. The layer is held still too, so the stretch of a heavy atom's bond to one of its light atoms can be several times too low. The layer's copies are spectators, and whatever the equation names is added to them. Every structure has that same count, which stay whole on the slab but are arranged anew, and its energy is taken against the layer alone, as its own search arranged it, which needn't be the lowest way. What is added can squeeze the spectators into the rest of a small cell, which can cost more than on a wide face at this coverage. Only a metal atom that is added, bare or in a complex, may bond to spectators, and not if one of its ligands is their like. Any other bond to one counts as another species, and so as another step. Whether such a layer would form, or last at a process's temperature, isn't tested here.", "the_layer_alone_in_rev-vdW-DF2": {"copies_by_their_bonds": {"O to 2 Al and 1 Ni": 6}}, "known_errors": ["Against 9 binding energies of H, O and small molecules on Ru, Rh and Ir, derived from measurements, the mean absolute error was 0.33 eV (29% of the mean size) in rev-vdW-DF2, 0.49 (43%) in r²SCAN+rVV10, 0.33 (29%) in optB88-vdW and 0.29 (25%) in RPBE. In rev-vdW-DF2, all of them were too strong. RPBE's error is mostly that of NH₃ and two alkanes, which it binds too weakly or not at all. In rev-vdW-DF2, 7 differences between them of over 0.2 eV (0.61 on average) were 25% off, and 100% had the right sign. So rev-vdW-DF2 missed our pass mark (0.2 eV and 25%, with differences under 50% off and 85% right in sign). Trends between faces are barely tested. No measured case had a halogen, a precursor or a large ligand, or was on Mo or a compound.", "That check is of clean faces. Among spectators only two values were checked, water's binding among O on Ru and CO's barrier to burning among O on Rh (with 0.44 of a layer, against the measured 0.5), and the mean absolute error was 0.18 eV (20% of the mean size) in rev-vdW-DF2, 0.33 (37%) in r²SCAN+rVV10, 0.18 (21%) in optB88-vdW and 0.27 (30%) in RPBE. These are too few for a pass.", "A lower arrangement may exist. A fragment that is no step's reactant has seldom had such a start.", "Of 161 random states and tops on covered faces, a search twice as long from another seed found one lower by over 0.1 eV for 29 (18%), by 1.12 eV at most, and only a higher one for 25. It found one for 1 of the 2 that had none.", "In 14 random cases with no spin in the narrower cells, VASP's r²SCAN+rVV10 gave the saddles' heights over their two ends within 0.008 eV of this program's on average (1.0% of their mean size), and 0.04 eV at worst."], "search": "The learned potential PET-MAD relaxed 72 starts, and then 32 changes to the lowest. Some were set aside, as it broke up (1 start); one of the slab's atoms left its site (1 start). Another learned potential relaxed the lowest again. DFT relaxed 5 of the proposed structures.", "reaction": "5 CH4(g) + H2O(g) + NH3(g) → dmap* + 6.5 H2(g)", "its_energy_eV": {"covered": {"rev-vdW-DF2": 2.3, "r²SCAN+rVV10": 2.66, "optB88-vdW": 2.04, "RPBE": 5.08, "range": "3.04 eV, 101% of their mean size (0.62 eV without RPBE)", "signs": "agree"}, "clean": {"rev-vdW-DF2": 2.96, "r²SCAN+rVV10": 3.4, "optB88-vdW": 2.74, "RPBE": 5.55}}, "rise_from_the_clean_face_eV": {"rev-vdW-DF2": -0.67, "r²SCAN+rVV10": -0.74, "optB88-vdW": -0.7, "RPBE": -0.47, "range": "0.27 eV, 42% of their mean size (0.07 eV without RPBE)", "signs": "agree"}, "in_rev-vdW-DF2": {"bonded": "O to 2 Al and 1 Ni; N to 1 Al", "bonded_on_the_clean_face": "O to 2 Al and 1 Ni; N to 1 Al", "bonds_to_the_slab_Å": {"O7–Al(s)": [1.91, 1.96], "O7–Ni(s)": [2.12], "N11–Al(s)": [2.19]}, "own_bonds_Å": {"C1–C5": 1.51, "C5–O7": 1.47, "C5–C8": 1.52, "C8–N11": 1.48, "N11–C12": 1.49, "N11–C16": 1.48}, "bader_charge_e": -0.84, "bader_charges_e": {"C1": 0.0, "C5": 0.43, "O7": -1.36, "C8": 0.3, "N11": -1.1, "C12": 0.26, "C16": 0.29}, "work_function_eV": {"the_layer_alone": 5.46, "with_it": 3.65}, "wavenumbers_cm-1": "74 94 109 159 175 198 206 245 271 281 298 329 366 422 468 488 505 583 799 816 906 917 993 1005 1032 1073 1083 1116 1165 1176 1224 1258 1290 1322 1355 1361 1391 1414 1427 1432 1437 1442 1455 1457 1461 2906 2910 2915 2938 2941 2963 2998 3005 3021 3035 3042 3055", "to_the_nearest_spectators_Å": ["H13–O(l) 2.25", "H3–O(l) 2.43", "H14–O(l) 2.50"], "structure_Å": "C1 0.00 0.00 2.77; H2 -0.12 -0.02 3.86; H3 -0.41 0.95 2.40; H4 -0.56 -0.84 2.34; C5 1.47 -0.13 2.44; H6 1.85 -1.09 2.83; O7 1.75 -0.16 0.99; C8 2.29 1.04 2.96; H9 1.80 1.98 2.66; H10 2.34 1.01 4.07; N11 3.65 1.02 2.38; C12 4.42 -0.15 2.87; H13 5.45 -0.07 2.49; H14 4.00 -1.08 2.49; H15 4.43 -0.16 3.97; C16 4.36 2.26 2.78; H17 5.37 2.25 2.34; H18 4.45 2.31 3.88; H19 3.82 3.14 2.42; Al(s) 3.24 0.85 0.24; Al(s) 1.54 -1.62 -0.22; Ni(s) 0.77 0.82 -0.61; O(l) 6.82 -0.01 0.70; O(l) -1.46 2.31 0.68; O(l) 5.17 -2.38 0.69"}, "run_times": ["a search for a fragment's layers with the learned potential PET-MAD (80 atoms): 1,300 s on 16 vCPUs (AMD EPYC).", "anneals by molecular dynamics, and relaxations with a learned potential, and not DFT (70 atoms): 71 s on one shared H100.", "relaxations with a learned potential, and not DFT, 2 runs (70 to 89 atoms): 1 to 4 s each on one shared H100.", "rev-vdW-DF2 relaxation of a slab in our DFT code, 10 runs (70 to 89 atoms): 24 to 236 s each on 16 vCPUs (AMD EPYC, Intel Xeon).", "rev-vdW-DF2 single point on a slab in our DFT code, with a search for lower electronic states, 5 runs (70 to 89 atoms): 46 to 320 s each on 16 vCPUs (AMD EPYC, Intel Xeon).", "a search for a fragment's poses with the learned potential PET-MAD (83 atoms): 692 s on 16 vCPUs (AMD EPYC).", "a search for a fragment's poses among spectators with the learned potential PET-MAD (89 atoms): 297 s on 16 vCPUs (Intel Xeon).", "r²SCAN+rVV10 single point on a slab in our DFT code, with a search for lower electronic states, 2 runs (70 to 89 atoms): 155 s each on 16 vCPUs (Intel Xeon).", "optB88-vdW single point on a slab in our DFT code, with a search for lower electronic states, 2 runs (70 to 89 atoms): 51 to 64 s each on 16 vCPUs (AMD EPYC, Intel Xeon).", "RPBE single point on a slab in our DFT code, with a search for lower electronic states, 2 runs (70 to 89 atoms): 58 to 73 s each on 16 vCPUs (Intel Xeon).", "rev-vdW-DF2 force constants of an adsorbate by finite differences in our DFT code, 4 runs (89 atoms): 302 to 1,138 s each on 16 vCPUs (AMD EPYC, Intel Xeon)."]}